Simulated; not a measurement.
{"formula": "SrSe", "space_group": "Fm-3m", "property": "the thermal expansion, the Grüneisen parameter, and the volume and bulk modulus when warm", "method": {"name": "quasi-harmonic phonons, starting from the crystal as relaxed in r²SCAN+rVV10", "program": "The DFT code; the learned potential PET-OMAD; the learned potential PET-MAD; the learned potential PET-OMat", "settings": {"functional": "r2SCAN", "axes": false}, "run_in": "r²SCAN+rVV10", "by_quantity": ["bulk modulus: r²SCAN+rVV10, Reuss's bound at 300 K", "Grüneisen parameter, linear thermal expansion: r²SCAN+rVV10, quasi-harmonic to first order, at 300 K", "heat capacity: r²SCAN+rVV10, quasi-harmonic to first order, at constant pressure, with the electrons' part, if any, at 300 K", "mean linear thermal expansion: r²SCAN+rVV10, quasi-harmonic to first order"], "in_general": "Phonons at a few wavevectors are calculated with the crystal pulled and pushed, after relaxing it in the chosen functional. Grüneisen's relation gives the expansion, at the volume of 0 K. Further anharmonicity and magnetic disorder are left out. For 50 simple crystals at 300 K, PBEsol and r²SCAN were typically 5–10% off measurement, and one time in ten a quarter off (Adachi, 2009; Corruccini and Gniewek, 1961; others). The DFT code gives the forces and stresses. Our own scripts take the compliance and the phonons by finite differences, and sum over the modes. Learned potentials, on structures that they relaxed, usually guide the choice of wavevectors and swelling.", "caveats": ["Learned potentials only chose its wavevectors and screened its stability.", "Here the full approximation takes each frequency as a straight line in the strain. In our test on seven cubic crystals, a fifth to a third of its rise over the first-order value came from that simplification.", "This first-order formula was chosen here over the full quasi-harmonic one because it matched measured expansions better, and this crystal may have been among those compared."]}, "caution": "Some of these results are doubtful; see the notes after them.", "structure": {"cell": {"a": 6.242}, "sites": [["Sr", "4a", 0, 0, 0], ["Se", "4b", 0.5, 0.5, 0.5]], "relaxed_in": "r²SCAN+rVV10", "starting_structure": "a measured one from the Crystallography Open Database"}, "values": {"mean_linear_thermal_expansion_at_300_K_by_r²SCAN+rVV10_in_10⁻⁶/K": 13.2, "mean_linear_thermal_expansion_from_300_to_1000_K_by_r²SCAN+rVV10_in_10⁻⁶/K": 13.5, "mean_Grüneisen_parameter_at_300_K_by_r²SCAN+rVV10": 1.39, "thermal_pressure_coefficient_at_300_K_by_r²SCAN+rVV10_in_MPa/K": 1.83, "Reuss_bulk_modulus_at_300_K_by_r²SCAN+rVV10_in_GPa": "44.6 (and 46.8 at 0 K without vibrations)", "heat_capacity_at_constant_pressure_at_300_K_by_r²SCAN+rVV10_in_J/(K·mol_of_atoms)": 24.6, "volume_at_300_K_with_vibrations_by_r²SCAN+rVV10_in_Å³_per_atom": "30.8 (and 30.41 without them)", "mean_linear_thermal_expansion_at_300_K_in_the_full_quasi-harmonic_approximation_by_r²SCAN+rVV10_in_10⁻⁶/K": 14.1, "share_of_the_positive_part_of_the_expansion_at_300_K_that_modes_with_a_negative_Grüneisen_parameter_cancel_by_r²SCAN+rVV10_in_%": 1}, "notes_on_the_results": {"notes": ["Thermal expansion, quasi-harmonic to first order, in the DFT code with r²SCAN+rVV10. The phonons are frozen waves at 5 special wavevectors, in supercells of up to 8 atoms, with the crystal pulled and pushed by up to 0.8%. The wavevectors were chosen by the learned potentials PET-OMAD and PET-MAD, which give 14.9 and 14.1 × 10⁻⁶/K for the mean coefficient, on structures that the potentials relaxed and DFT didn't. In our tests such a set typically missed a denser one's mean coefficient by 1%, and one time in ten by 4%.", "At 300 K the mean linear coefficient is 13.2 × 10⁻⁶/K. The mean coefficient is 10.3 at 100 K, 12.7 at 200 K, 13.4 at 400 K, 13.5 at 500 K, 13.6 at 700 K, 13.6 at 1000 K and 13.6 at 1300 K, and averages 13.5 from 300 to 1000 K. The modes and the stiffness are kept as at 0 K, so a real crystal's coefficient usually rises further when hot.", "At 300 K the coefficient is the mean Grüneisen parameter, 1.39, times the heat capacity, 1.32 J/(K cm³), over three times the bulk modulus, 46.1 GPa by Reuss's bound, all at the volume that zero-point motion gives at 0 K. The first two multiply to the thermal pressure coefficient, by which the pressure rises at fixed volume: 1.83 MPa/K. The full quasi-harmonic approximation, which lets the crystal soften as it swells, gives 14.1 × 10⁻⁶/K, and in insulators tends to overshoot. Here the full approximation takes each frequency as a straight line in the strain. In our test on seven cubic crystals, a fifth to a third of its rise over the first-order value came from that simplification.", "The lowest third of the modes, at 82 cm⁻¹ on average and with 61% of their kinetic energy on Sr, have a Grüneisen parameter of 0.75, and add 2.4 × 10⁻⁶/K to the mean coefficient. For the middle third (124 cm⁻¹, 59% on Se) those are 1.67 and 5.3, and for the highest (154 cm⁻¹, 52% on Se) 1.76 and 5.5. In our test, a finer set of wavevectors typically moved such a parameter by under 0.1, but by up to 0.4, and a frequency by up to 6%. Modes with a negative Grüneisen parameter cancel 1% of what the rest adds.", "Zero-point motion changes the static crystal's volume by +0.38%, and warming to 300 K by a further +0.89%, which makes 30.80 Å³ per atom. That takes the bulk modulus from the static crystal's 46.8 GPa to 44.6. The heat capacity at 300 K is 24.2 J/(K·mol of atoms) at constant volume, and 24.6 at constant pressure.", "The calculated modes' frequencies follow, in cm⁻¹ at the volume of 0 K, with each one's Grüneisen parameter under an even pressure in brackets. At q = (1/4, 1/4, 1/4), which stands for 12.5% of the zone: 2 × 64 (1.83), 91 (1.11), 2 × 135 (1.99), 196 (1.09). At q = (1/2, 0, 0), which stands for 12.5% of the zone: 2 × 51 (−0.22), 113 (2.21), 2 × 143 (2.15), 165 (0.87). At q = (3/4, 1/4, 1/4), which stands for 37.5% of the zone: 82 (0.94), 99 (0.95), 115 (0.75), 135 (2.16), 145 (2.06), 157 (1.58). At q = (1/2, 1/2, 0), which stands for 25.0% of the zone: 77 (−0.11), 101 (2.22), 119 (1.65), 131 (1.60), 147 (2.20), 162 (0.99). At W, which stands for 12.5% of the zone: 2 × 93 (−0.04), 122 (1.65), 129 (1.47), 2 × 149 (2.25). Here q is in the reciprocal axes of the conventional cell.", "In DFT the crystal is stable at the wavevectors that were calculated, near the volume that zero-point motion gives it, and hasn't been tested elsewhere. It is stable throughout the zone in the learned potentials PET-OMAD, PET-MAD and PET-OMat, on structures that the potentials relaxed and DFT didn't. Left out are defects, melting and other changes of phase, and any anharmonicity beyond the modes' shift with strain."], "on_the_method": {"caveats": ["The wavevectors were chosen by the learned potentials PET-OMAD and PET-MAD, which give 14.9 and 14.1 × 10⁻⁶/K for the mean coefficient, on structures that the potentials relaxed and DFT didn't. In our tests such a set typically missed a denser one's mean coefficient by 1%, and one time in ten by 4%.", "For the middle third (124 cm⁻¹, 59% on Se) those are 1.67 and 5.3, and for the highest (154 cm⁻¹, 52% on Se) 1.76 and 5.5. In our test, a finer set of wavevectors typically moved such a parameter by under 0.1, but by up to 0.4, and a frequency by up to 6%."]}}, "run_times": {"this_calculation": ["The learned potential PET-OMAD, relaxation, and quasi-harmonic phonons in supercells (2-atom unit cell): 26 s on 4 vCPUs (AMD EPYC).", "The learned potential PET-MAD, relaxation, and quasi-harmonic phonons in supercells (2-atom unit cell): 32 s on 4 vCPUs (AMD EPYC).", "The learned potential PET-OMat, relaxation, and quasi-harmonic phonons in supercells (2-atom unit cell): 26 s on 4 vCPUs (AMD EPYC).", "r²SCAN+rVV10 single point, 18 runs: from 3 s (2 atoms, 7×7×7 k-mesh) to 5.8 min (8 atoms, 60 k-points) on 4 vCPUs, summing to 46 min.", "Together these used 3.2 vCPU-hours."]}}